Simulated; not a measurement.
{"formula": "Cu5Sn2Te7", "space_group": "C2", "property": "relaxed structure and formation energy", "method": {"name": "r²SCAN+rVV10", "program": "dft", "known_error": "On compounds with a large volume per atom in our tests, it missed measured formation enthalpies by 0.06 eV per atom and volumes by 1.7% on average. Its competing phases and elements may have used any of our builds. Put on one zero, their energies agreed within 0.13 meV per atom in nine of ten, but about one magnetic run in fifty ended in another state."}, "notes": ["A learned potential took the relaxation's first steps, and DFT finished it. No distortion of lower symmetry was looked for, except any that an order of spins or orbitals brings, so the crystal may be unstable against one.", "The values with spin–orbit coupling rest on a further run, with no atom moved. All the others leave it out.", "The hull is built from a list of measured and predicted phases of these elements, in the same method. Most of those were relaxed by a learned potential and then loosely by DFT, which in a few left the potential's cell as it was.", "In our tests the cohesive energies of 22 transition metals missed by 0.4 eV per atom on average, and a compound carries its elements' errors in proportion.", "The states at the Fermi level are averaged over about 0.1 eV.", "A label such as Cu1 counts that element's sites, in the structure's order.", "The formation energy is relative to fcc Cu, grey Sn and trigonal Te.", "Our list of phases has no other structure of this formula, so none was compared."], "structure": {"cell": {"a": 13.514, "b": 6.038, "c": 9.554, "beta": 98.12}, "sites": [["Cu", "2a", 0, 0, 0], ["Cu", "4c", 0.1458, 0.0044, 0.4257], ["Cu", "4c", 0.2145, 0.5006, 0.1419], ["Sn", "4c", 0.0739, 0.4892, 0.7233], ["Te", "2b", 0, 0.7851, 0.5], ["Te", "4c", 0.0832, 0.2317, 0.2074], ["Te", "4c", 0.1482, 0.7694, 0.9451], ["Te", "4c", 0.2249, 0.2293, 0.6378]], "relaxed_in": "r²SCAN+rVV10", "before_relaxation": {"source": "a calculated one from the Materials Project", "space_group": "C2", "cell": {"a": 13.59, "b": 6.075, "c": 9.599, "beta": 98.07}, "sites": [["Cu", "2a", 0, 0, 0], ["Cu", "4c", 0.1451, 0.0042, 0.4268], ["Cu", "4c", 0.2146, 0.4993, 0.1424], ["Sn", "4c", 0.0742, 0.489, 0.7235], ["Te", "2b", 0, 0.7834, 0.5], ["Te", "4c", 0.0828, 0.2319, 0.2079], ["Te", "4c", 0.1481, 0.769, 0.9451], ["Te", "4c", 0.2251, 0.2298, 0.6379]]}}, "values": {"formation_energy_eV_per_atom": -0.16, "energy_above_hull_meV_per_atom": 0, "cohesive_energy_eV_per_atom": 3.38, "band_gap_eV": 0.0, "states_at_fermi_level_per_eV_per_atom": 0.28, "unenhanced_sommerfeld_coefficient_mJ_per_K2_per_mol_of_atoms": 0.66, "density_g_per_cm3": 6.23, "volume_Å3_per_atom": 27.56, "magnetic_order": "none", "formation_energy_with_spin_orbit_eV_per_atom": -0.156, "band_gap_with_spin_orbit_eV": 0.0, "states_at_fermi_level_with_spin_orbit_per_eV_per_atom": 0.27, "dimensions_of_bonding": 3, "is_polar": true, "nearest_neighbours_Å": {"Cu–Te": 2.54, "Sn–Te": 2.78}, "neighbours": {"Cu1, Cu2 and Cu3": "4 Te at 2.54 to 2.56 Å [CuTe₄ tetrahedron, angles 101 to 115°]", "Sn": "4 Te (1 at 2.78, 2 at 2.79 and 1 at 2.85 Å) [SnTe₄ tetrahedron, angles 104 to 112°]", "Te1": "2 Cu at 2.56 Å (118° apart) and 2 Sn at 2.85 Å", "Te2, Te3 and Te4": "3 Cu at 2.54 to 2.55 Å and 1 Sn at 2.78 to 2.79 Å"}, "lowest_mixture_of_other_formulas": [{"formula": "Cu2SnTe3", "space_group": "Imm2", "share_of_atoms": 0.857, "formation_energy_eV_per_atom": -0.15, "structure_is_from": "the Materials Project"}, {"formula": "CuTe", "space_group": "Pmmn", "share_of_atoms": 0.143, "formation_energy_eV_per_atom": -0.069, "structure_is_from": "the Materials Project"}], "energy_above_that_mixture_meV_per_atom": -21}, "notes_on_the_results": {"notes": ["Through their 4 Te, Cu1 and Cu3 each share corners with 8 Cu (Cu–Te–Cu 113 to 115°) and 4 Sn. Through its 4 Te, Cu2 shares corners with 7 Cu (Cu–Te–Cu 113 to 118°) and 5 Sn. Through its 4 Te, Sn shares corners with 11 Cu and 1 Sn (Sn–Te–Sn 102°).", "The relaxed crystal is itself among the listed phases, one from the Materials Project, and the Materials Project or the COD lists a sample in its space group.", "No lower state came from starting with parallel spins."]}, "run_times": {"relaxation_and_ground_state": ["r²SCAN+rVV10 single point (14 atoms, 30 k-points, spin-polarised): 34 s on 4 vCPUs (AMD EPYC).", "r²SCAN+rVV10 single point, 4 runs (14 atoms): from 10 s (100 k-points, light settings) to 32 s (240 k-points) on 16 vCPUs (AMD EPYC), summing to 84 s.", "r²SCAN+rVV10 relaxation (14 atoms, 108 k-points, 5 steps): 32 s on 16 vCPUs (AMD EPYC).", "r²SCAN+rVV10 single point with band energies (14 atoms, 120 k-points, bands at 164 k-points): 55 s on 16 vCPUs (AMD EPYC).", "r²SCAN+rVV10 single point with density of states (14 atoms, 50 k-points, 400-point k-mesh for the density of states): 29 s on 16 vCPUs (AMD EPYC).", "r²SCAN+rVV10+SOC single point with density of states (14 atoms, 50 k-points, 400-point k-mesh for the density of states): 1.9 min on 16 vCPUs (AMD EPYC).", "Together these used 86 vCPU-minutes."]}}